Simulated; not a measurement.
{"formula": "BaMg2Ge", "space_group": "P4/nmm", "property": "orbital make-up of the electronic states", "method": {"name": "r²SCAN, with Löwdin's projections of the states", "program": "our DFT code", "known_error": "In our tests on 61 crystals, our DFT code and VASP agreed within 0.05 eV on a centre and 1 point on a share nine times in ten, but another choice of orbitals often changes a share by 10 to 60% of itself, and typically moves a centre by 0.1 eV, or by 0.3 for an early metal's d and 0.7 for a metal's p."}, "notes": ["Our DFT code projects the states on free atoms' orbitals, made orthogonal by Löwdin's method, and our own script averages over energy, so counts and shares are approximate.", "A shell's centre is the mean energy of the middle 80% of its filled states, over all its element's atoms, and its marks are the means around their 10% and 90% points. Its count includes its share of the bonds, so a formally empty shell has one too.", "Energies are from the Fermi level, and states are counted down to −17 eV. A shell may have gaps between its marks, so its centre is a mean and needn't be a level. Weight in a distant band can pull a mark far out, and the centre too.", "Densities of states are of both spins, and are converged to about 5%, except beside narrow peaks and in dips. Those at the Fermi level are averaged over about 0.1 eV, so beside a steep edge they take in its tail.", "The empty d shell of Ba is projected on for the shares, and not for the counts.", "The d shell of Ba is wide enough to take in part of the neighbours' states, so its weight at the Fermi level can be too high.", "These states are calculated without spin–orbit coupling, which would split Ba 5p."], "caution": "Some of these results are doubtful; see the notes after them.", "values": {"filled_shells": {"Ba 5p": {"electrons_per_atom": 6.0, "centre_eV": -14.06, "lower_mark_eV": -14.2, "upper_mark_eV": -13.8}, "Ge 4s": {"electrons_per_atom": 1.7, "centre_eV": -8.29, "lower_mark_eV": -8.8, "upper_mark_eV": -5.7}, "Ge 4p": {"electrons_per_atom": 4.5, "centre_eV": -2.03, "lower_mark_eV": -3.8, "upper_mark_eV": -0.8}}, "states_at_the_fermi_level_per_eV_per_atom": 0.21, "mean_states_per_eV_per_atom_in_ranges_from_the_fermi_level": {"−1.5 to 0 eV": 0.49, "−0.3 to 0 eV": 0.22, "0 to 0.3 eV": 0.25, "0 to 1.5 eV": 0.55}, "shares_at_the_fermi_level_percent": {"Ba 5d": 39, "Ge 4p": 14, "Ge 4s": 2, "the rest": 45}, "states_at_the_fermi_level_per_eV_per_atom_of_its_element": {"Ba 5d": 0.33, "Ge 4s": 0.017, "Ge 4p": 0.12}}, "structure": {"origin_choice": 2, "cell": {"a": 4.611, "c": 10.766}, "sites": [["Ba", "2c", 0.25, 0.25, 0.2535], ["Mg", "2a", 0.75, 0.25, 0], ["Mg", "2c", 0.25, 0.25, 0.5774], ["Ge", "2c", 0.25, 0.25, 0.8505]], "relaxed_in": "r²SCAN", "starting_structure": "a calculated one from the Alexandria database"}, "ground_state": {"method": "r²SCAN", "program": "our DFT code", "energy_above_hull_meV_per_atom": 91, "magnetic_order": "none"}, "notes_on_the_results": {"notes": ["Within 1.5 eV of the Fermi level the density of states, per eV and atom and averaged over about 0.1 eV, is highest (1.08) at −1.40 eV. It stays above half of that from −1.88 to −0.98 eV, which reaches beyond those 1.5 eV. Within 1.5 eV of the Fermi level it is lowest (0.21) at −0.05 eV.", "The rest of the states lies in shells that aren't named, such as most elements' outer s, or in no orbital, as between the atoms. At the Fermi level it is so large that the named shells are a poor description. Most metals' empty p shells aren't projected on, so their neighbours' counts and shares take in part of that weight."]}, "run_times": {"this_property": ["Our DFT code, r²SCAN single point with density of states, 2 runs (8 atoms, 256 k-points, 1,176-point k-mesh for the density of states): 8 to 14 s each on 16 vCPUs (AMD EPYC).", "Of these, the runs added for the analysis of the shells (methods run: r²SCAN) used 3.7 vCPU-minutes.", "Of these, the runs added for the analysis of the Fermi level (methods run: r²SCAN) used 2.1 vCPU-minutes.", "A calculation may also rest on runs that weren't added for it."]}}